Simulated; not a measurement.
{"property": "core-level binding energies and their shifts (XPS)", "surface": "bare anatase TiO₂(101)", "species": "Mo(CO)6 (hexacarbonylmolybdenum), adsorbed whole. 2 of its O are each bonded to 1 Ti of the surface.", "structure_from": "r²SCAN+rVV10 in our DFT code relaxed it, after a search with a learned potential. It's the lowest structure found in which the adsorbate stays whole, and its reactions, which may lead lower, weren't searched for. In that functional it lies at -0.88 eV from the clean slab and the free adsorbate.", "series": ["Core levels after adsorption of the metal carbonyls on bare anatase TiO₂(101), changing the metal", "Core levels after adsorption of compounds of Mo on bare anatase TiO₂(101), changing the ligands", "Core levels after adsorption of Mo(CO)6 on bare oxides, changing the oxide"], "slab": "The slab was cut from the bulk crystal, with 4 corrugated layers, of which the lowest is held. Its back is bare and relaxed. Here its cell has 102 O, 48 Ti, Mo and 6 C in all, on 1.16 nm², which makes 0.86 of the added species per nm².", "definition": "A binding energy is the energy that takes one electron out of that atom's core shell, with the other electrons relaxed and the nuclei held, as in the main line of an X-ray photoelectron spectrum (XPS). It counts from the clean face's vacuum level, with the substrate's own lines held where they are on the clean face, as spectra are aligned in practice. A measured spectrum counts from the sample's Fermi level, and so lies several eV lower, so it's the distances between the lines here, the substrate's included, that compare with one. A shift is this line less the other, so that a positive one is a higher binding energy. Its initial-state part is the change in the depth of the shell's Kohn–Sham level without a hole, and its final-state part is the rest, which is negative where the hole is better screened. Satellites, multiplets and vibrations are left out.", "method": "Plane-wave PAW DFT in VASP 6.6.1, in r²SCAN, HSE06 and PBEsol, all on that one structure, with a cutoff of 450 eV, real-space projectors, Gaussian smearing of 0.05 eV, the Γ point, and the Coulomb kernel cut off across the vacuum. The PAW files are O, Ti_sv, Mo_sv and C. Each energy is the difference of two self-consistent total energies, with and without the hole (ΔSCF). The hole is spherical and has no spin, and the rest of the core is frozen. The runs have no spin. The electron leaves the slab. Our own classical correction turns the thin slab, with a hole in every cell, into a thick solid with one hole. It treats the hole as a charge in a layered dielectric (after Komsa and Pasquarello, Phys. Rev. Lett. 110, 095505, 2013), whose permittivity is the slab's own answer to a field in r²SCAN. With a hole the bands' fillings are held, with few or no empty bands, so VASP's warnings of too few bands and of their order are expected. The energy is minimised until a step gains under 3 meV, or for at most 16 steps (twice, if those still gain over 30), in PBEsol from the ground state's orbitals, and then in each other functional from the last one's. That aims at the state which grows out of the ground state, though where the hole pulls an empty level down, electrons can drift into it. Charges are Bader's, from critic2, and count the hole's own. They're only a rough guide to a shift, since a hole makes its atom's basin swell, and the border between two atoms of one element moves easily. So a species' gain of Bader electrons overstates what the hole draws from the slab, most of all where its atom is bonded to the surface. A bond here is a distance within about 0.4 Å of the sum of two covalent radii.", "scale": "", "known_errors": "Our lab check was on OH, water and small molecules on oxides, half of them on TiO₂. r²SCAN missed 14 measured shifts between two lines of one element in one sample by 0.30 eV on average, or 11% of their mean size (HSE06 by 0.31 eV and PBEsol by 0.29 eV), and by 1.1 at most, and had the right sign in 14 of the 14 of 0.2 eV or more. It missed 4 distances between lines of unlike elements by 0.34 eV on average, or 0.16% (HSE06 by 0.26 eV and PBEsol by 0.53 eV), and by 0.5 at most. That met our own marks. It had no case like this one, with such a species on this sort of substrate, so these values' errors may be larger. A transition metal's own line in a compound is less sure: r²SCAN missed 6 measured shifts of Ti, Cr, Fe and Co between gases by 0.45 eV on average, or 18% (HSE06 by 0.30 eV). The scale of Mo and Ti is set in a metallic crystal, and carries over to other materials less well. On such scales r²SCAN's binding energies of gases were off from measurements by -0.1 to +0.1 eV for Sn, -1.2 to -0.3 eV for Ti, -1.1 to -0.3 eV for Cr, +0.3 to +0.4 eV for Fe and +0.2 to +0.9 eV for Co (at most 0.3%), and no other element was tested. A distance between such a line and another element's has that error too, and shifts between like compounds should be surer. On the molecules by which we chose the PAW files, r²SCAN's shifts differed on average from those of all-electron PySCF, whose whole core relaxes, by 0.17 eV for Mo (3%; 4 molecules; 0.04 eV in the final-state part alone), 0.03 eV for O (2%; 8 molecules; 0.05 eV in the final-state part alone), 0.05 eV for C (1%; 10 molecules; 0.03 eV in the final-state part alone) and 0.09 eV for Ti (3%; 3 molecules; 0.10 eV in the final-state part alone). In tests on a few insulators and semiconductors, a line moved by 0.03 eV on average and 0.16 at most with the holes twice as far apart, at the same coverage (21 holes, in PBEsol); by 0.03 eV on average and 0.10 at most with a thicker slab (9 holes, in PBEsol); by 0.01 eV on average and 0.08 at most with a finer k-mesh (15 holes, in PBEsol); by 0.03 eV on average and 0.13 at most with a cutoff of 600 eV and exact projectors (9 holes, in r²SCAN). Between our thin slabs of one compound, the distance of the substrate's own lines from each other varies by up to about 0.4 eV (0.7 in SrTiO₃). No shift of a surface species from a free molecule was checked against measurements, and such a one also has the error of the face's vacuum level. The lines are for this coverage, and include the field of the species in the other cells. In three PBEsol tests outside metals, a quarter of the coverage moved a line by 0.14 to 0.37 eV, or 14 to 27% of the species' change to the vacuum level. A line also depends on its structure: bonds 0.02 Å shorter moved one molecule's Hf 4f by 0.22 eV.", "substrate": {"about": "Its own lines are of a hole on one atom near the clean slab's middle, which is only 6 Å under its outermost atoms, moved by their initial-state shifts to the mean of that element's atoms there.", "binding_energy_eV": {"Ti 2p3/2": {"r²SCAN": 463.4, "HSE06": 463.7, "PBEsol": 462.98}, "O 1s": {"r²SCAN": 535.58, "HSE06": 535.64, "PBEsol": 535.67}}, "electronic_permittivity_in_the_slab's_middle_in_r²SCAN": 5.3, "change_of_the_vacuum_level_from_the_clean_face's_in_r²SCAN_eV": -0.6}, "lines": [{"line": "Mo 3d5/2", "atom": "Mo1", "which_is": "Mo in Mo(CO)6, bonded to 6 C", "atoms_like_it_with_itself": 1, "bond_lengths_ang": {"C": [2.03, 2.03, 2.05, 2.07, 2.07, 2.07]}, "height_over_the_clean_face's_outermost_heavy_atom_ang": 3.5, "binding_energy_eV": {"r²SCAN": 234.61, "HSE06": 234.66, "PBEsol": 234.47}, "shifts": [{"from": "free Mo(CO)6's Mo bonded to 6 C", "eV": {"r²SCAN": -0.23, "HSE06": -0.19, "PBEsol": -0.32}, "initial-state_part_in_r²SCAN_eV": 0.74, "final-state_part_in_r²SCAN_eV": -0.97}], "in_r²SCAN": {"bader_charge_without_and_with_the_hole_e": [1.4, 1.12], "species'_gain_of_bader_electrons_with_the_hole": 0.07, "correction_for_the_hole's_images_already_included_eV": 3.91}}, {"line": "O 1s", "atom": "O2", "which_is": "O in Mo(CO)6, bonded to C, and to Ti of the surface", "atoms_like_it_with_itself": 2, "bond_lengths_ang": {"C": [1.15], "surface Ti": [2.58]}, "height_over_the_clean_face's_outermost_heavy_atom_ang": 1.6, "binding_energy_eV": {"r²SCAN": 539.47, "HSE06": 539.5, "PBEsol": 539.39}, "shifts": [{"from": "the substrate's own line", "eV": {"r²SCAN": 3.89, "HSE06": 3.86, "PBEsol": 3.72}, "initial-state_part_in_r²SCAN_eV": 2.71, "final-state_part_in_r²SCAN_eV": 1.18}, {"from": "free Mo(CO)6's O bonded to C", "eV": {"r²SCAN": -0.31, "HSE06": -0.29, "PBEsol": -0.41}, "initial-state_part_in_r²SCAN_eV": 0.75, "final-state_part_in_r²SCAN_eV": -1.06}], "in_r²SCAN": {"bader_charge_without_and_with_the_hole_e": [-1.18, -0.72], "species'_gain_of_bader_electrons_with_the_hole": 0.07, "correction_for_the_hole's_images_already_included_eV": 3.85}}, {"line": "C 1s", "atom": "C3", "which_is": "C in Mo(CO)6, bonded to O and Mo", "atoms_like_it_with_itself": 6, "bond_lengths_ang": {"O": [1.14], "Mo": [2.07]}, "height_over_the_clean_face's_outermost_heavy_atom_ang": 4.5, "binding_energy_eV": {"r²SCAN": 293.22, "HSE06": 293.64, "PBEsol": 293.13}, "shifts": [{"from": "free Mo(CO)6's C bonded to O and Mo", "eV": {"r²SCAN": -0.18, "HSE06": -0.12, "PBEsol": -0.27}, "initial-state_part_in_r²SCAN_eV": 0.73, "final-state_part_in_r²SCAN_eV": -0.91}], "in_r²SCAN": {"bader_charge_without_and_with_the_hole_e": [0.92, 0.38], "species'_gain_of_bader_electrons_with_the_hole": 0.07, "range_of_the_like_atoms'_initial-state_shifts_from_this_one_eV": [-0.05, 0.11], "correction_for_the_hole's_images_already_included_eV": 3.93}}, {"line": "O 1s", "atom": "O4", "which_is": "O in Mo(CO)6, bonded to C", "atoms_like_it_with_itself": 4, "bond_lengths_ang": {"C": [1.14]}, "height_over_the_clean_face's_outermost_heavy_atom_ang": 1.6, "binding_energy_eV": {"r²SCAN": 539.52, "HSE06": 539.57, "PBEsol": 539.43}, "shifts": [{"from": "the substrate's own line", "eV": {"r²SCAN": 3.94, "HSE06": 3.93, "PBEsol": 3.76}, "initial-state_part_in_r²SCAN_eV": 2.69, "final-state_part_in_r²SCAN_eV": 1.25}, {"from": "free Mo(CO)6's O bonded to C", "eV": {"r²SCAN": -0.27, "HSE06": -0.22, "PBEsol": -0.37}, "initial-state_part_in_r²SCAN_eV": 0.74, "final-state_part_in_r²SCAN_eV": -1.01}], "in_r²SCAN": {"bader_charge_without_and_with_the_hole_e": [-1.16, -0.7], "species'_gain_of_bader_electrons_with_the_hole": 0.07, "range_of_the_like_atoms'_initial-state_shifts_from_this_one_eV": [-0.07, 0.02], "correction_for_the_hole's_images_already_included_eV": 3.83}}, {"line": "Ti 2p3/2", "atom": "Ti5", "which_is": "surface Ti bonded to 5 O, and to O of the species", "atoms_like_it_with_itself": 2, "bond_lengths_ang": {"O": [1.78, 1.84, 1.96, 1.97, 2.03], "species O": [2.58]}, "height_over_the_clean_face's_outermost_heavy_atom_ang": -0.9, "doubt": "Its energy was slow to settle, probably as electrons drifted into a level that the hole pulls down. So every functional's value may include some or all of that transfer, and a measured line may be split, or lie higher. ", "binding_energy_eV": {"r²SCAN": 463.26, "HSE06": 463.53, "PBEsol": 462.88}, "shifts": [{"from": "the substrate's own line", "eV": {"r²SCAN": -0.14, "HSE06": -0.17, "PBEsol": -0.11}, "initial-state_part_in_r²SCAN_eV": -0.32, "final-state_part_in_r²SCAN_eV": 0.18}], "in_r²SCAN": {"bader_charge_without_and_with_the_hole_e": [2.27, 2.06], "correction_for_the_hole's_images_already_included_eV": 3.42}}], "agreement_of_the_functionals": {"shifts_whose_sign_they_agree_on": 7, "shifts_whose_sign_they_disagree_on": 0, "their_mean_span": "0.14 eV, or 11% of the shifts' mean size"}, "clean_face's_top_atoms'_binding_energies_in_r²SCAN_eV": ["O bonded to 2 Ti, 0.0 Å deep: 535.58", "Ti bonded to 5 O, 0.9 Å deep: 463.26", "O bonded to 3 Ti, 0.6 Å deep: 535.92", "Ti bonded to 6 O, 1.4 Å deep: 463.46", "O bonded to 3 Ti, 1.4 Å deep: 535.66", "O bonded to 3 Ti, 2.4 Å deep: 536.18"], "structure": {"about": "In Å, with z along the outward normal. The atoms with lines are numbered, and the rest of the species and the slab's nearest atoms follow.", "cell_ang": [[11.325, 0.0, 0.0], [0.0, 10.247, 0.0], [0.0, 0.0, 29.0]], "atoms": ["Mo1 0.00 0.00 0.00", "O2 -1.99 -1.63 -1.85", "C3 1.51 0.95 1.05", "O4 0.00 2.60 -1.88", "Ti5 1.89 -0.89 -4.32", "C 0.00 -1.51 1.39", "O 0.00 -2.34 2.18", "O 2.37 1.45 1.61", "C -1.51 0.94 1.05", "O -2.37 1.45 1.61", "C 1.33 -1.01 -1.14", "O 1.99 -1.63 -1.85", "C -1.33 -1.01 -1.14", "C 0.00 1.63 -1.27", "O 1.89 0.05 -5.84", "O 1.88 0.74 -3.48", "O 3.78 -1.38 -4.15", "O 0.00 -1.38 -4.13", "O 1.89 -2.84 -4.88", "Ti -1.90 -0.89 -4.32", "Ti 1.88 1.90 -4.90", "O -1.88 0.74 -3.48", "O -3.79 -1.38 -4.15", "Ti 0.00 -6.01 -4.31", "O 0.00 2.29 -4.91", "Ti 0.00 -3.23 -4.87", "Ti 3.77 -3.23 -4.89", "O -1.89 -6.51 -4.12", "O 1.89 -6.51 -4.12", "O -1.89 -2.84 -4.88"]}, "run_times": ["the ground state of a slab in VASP, in PBEsol and then r²SCAN and then HSE06, with its answer to a field (157 atoms): 3,647 s on 16 vCPUs (AMD EPYC).", "a core hole of a slab in VASP, in PBEsol and then r²SCAN and then HSE06, 5 runs (157 atoms): 2,269 to 6,097 s each on 16 vCPUs (AMD EPYC, Intel Xeon)."]}